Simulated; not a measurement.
{"formula": "TlAm2F8", "space_group": "C2/m", "property": "relaxed structure and formation energy", "method": {"name": "r²SCAN", "program": "dft", "known_error": "On compounds of Pa to Cm in our tests, with or without rVV10, it missed over 50 measured formation enthalpies by 0.07 to 0.08 eV per atom and 147 volumes by 2.2% on average."}, "notes": ["DFT took every step of the relaxation. No distortion of lower symmetry was looked for, except any that an order of spins or orbitals brings, so the crystal may be unstable against one.", "The values with spin–orbit coupling rest on a further run, with no atom moved and the spins started along c. All the others leave it out. With Pa to Cm we haven't tested the coupling's effect on the formation energy against measurement, and it can differ much between functionals and between programs.", "The hull is built from a list of measured and predicted phases of these elements, in the same method. Most of those were relaxed by a learned potential and then loosely by DFT, which in a few left the potential's cell as it was.", "In our tests the cohesive energies of Th to Cm missed by up to 1 eV per atom.", "Without spin–orbit coupling, which lowers free atoms of Tl, Pb, Bi and Po, the cohesive energy is too high.", "The density takes Am's mass number as 243.", "The states at the Fermi level are averaged over about 0.1 eV.", "A label such as F1 counts that element's sites, in the structure's order.", "Our list of phases has no other structure of this formula, so none was compared.", "Nearly all the compounds of Am from which the hull is built are copies of like elements' compounds, so a missing competing phase is likelier than usual.", "A partly filled 5f shell has several states in r²SCAN, and a calculation can end in one that is up to 0.1 eV per atom above the lowest, with another gap and another ranking of the magnetic orders. In our tests against measurement, r²SCAN bound trivalent americium too weakly, by about 0.8 eV for each Am atom, and tetravalent by 0.4. So it can make americium divalent where it really isn't.", "The moments on americium are the spins alone, without the orbital moment. In trivalent americium, the usual kind, the orbital moment cancels the spin, so americium may really have no moment.", "Americium has no stable isotope, so this crystal is radioactive.", "r²SCAN can give a metal moments that are too large, or that the real one lacks, and can choose the wrong order."], "caution": "Some of these results are doubtful; see the notes after them.", "values": {"formation_energy_eV_per_atom": -3.474, "energy_above_hull_meV_per_atom": 9, "cohesive_energy_eV_per_atom": 4.72, "band_gap_eV": 0.0, "states_at_fermi_level_per_eV_per_atom": 0.7, "unenhanced_sommerfeld_coefficient_mJ_per_K2_per_mol_of_atoms": 1.65, "density_g_per_cm3": 8.12, "volume_Å3_per_atom": 15.65, "magnetic_order": "antiferromagnetic", "kind_of_order_is_decided_in_this_method": false, "net_moment_μB_per_formula_unit": 0.0, "formation_energy_with_spin_orbit_eV_per_atom": -3.509, "band_gap_with_spin_orbit_eV": 0.0, "states_at_fermi_level_with_spin_orbit_per_eV_per_atom": 0.69, "dimensions_of_bonding": 3, "is_polar": false, "nearest_neighbours_Å": {"Am–F": 2.27, "Tl–F": 2.86}, "neighbours": {"Tl": "12 F at 2.86 to 3.17 Å [distorted TlF₁₂ cuboctahedron]", "Am": "8 F (2 at 2.27, 4 at 2.31 and 2 at 2.34 Å)", "F1": "2 Am at 2.27 Å (155° apart) and 1 Tl at 3.08 Å", "F2": "2 Am at 2.31 Å (113° apart) and 1 Tl at 2.86 Å", "F3": "2 Am at 2.31 and 2.34 Å (115° apart) and 2 Tl at 2.96 and 3.17 Å"}, "shortest_distances_of_other_pairs_Å": {"Am–Am": 3.86}, "lowest_mixture_of_other_formulas": [{"formula": "AmF3", "space_group": "P6_3cm", "share_of_atoms": 0.727, "formation_energy_eV_per_atom": -4.032, "structure_is_by_analogy": true}, {"formula": "TlF2", "space_group": "C2/c", "share_of_atoms": 0.273, "formation_energy_eV_per_atom": -2.018, "structure_is_from": "OQMD"}], "energy_above_that_mixture_meV_per_atom": 9}, "structure": {"cell": {"a": 7.119, "b": 10.987, "c": 4.442, "beta": 97.62}, "sites": [["Tl", "2a", 0, 0, 0], ["Am", "4h", 0, 0.3242, 0.5], ["F", "4g", 0, 0.2802, 0], ["F", "4i", 0.3911, 0, 0.2485], ["F", "8j", 0.187, 0.1492, 0.5726]], "relaxed_in": "r²SCAN", "before_relaxation": {"source": "a guess, made by putting other elements into another crystal's structure, with its cell estimated from like compounds, by learned potentials and a fit to DFT's volumes", "left_out_as_compressed": true, "compared_with": "the relaxed cell, which is over 3% larger"}}, "notes_on_the_results": {"notes": ["Through its 12 F, Tl shares faces with 2 Tl and 4 Am, edges with 4 Am, and corners with 4 Am. Through its 8 F, Am shares faces with 2 Tl, edges with 2 Tl and 3 Am, and corners with 2 Tl and 2 Am.", "The formation energy is relative to hcp Tl, distorted double hcp Am (antiferromagnetic in r²SCAN, unlike the real metal) and F₂ molecules.", "The relaxed crystal is itself among the listed phases, one built by analogy with a form of TlPu₂F₈.", "The magnetic order is undecided, since the lowest states are too close to rank with confidence.", "Its Fermi level lies about 0.1 eV above a gap of about 0.3 eV, with 2 electrons between them for every 22 atoms, and about 0.1 eV below a gap of about 0.5 eV, with 2 holes between them for every 22 atoms. r²SCAN puts the filled 5f levels of americium too high and the empty ones too low, which can close a gap. Such salts are usually insulators, so the real crystal may well have a gap."]}, "run_times": {"relaxation_and_ground_state": ["r²SCAN single point, 5 runs (11 atoms, spin-polarised): from 63 s (120 k-points, light settings) to 2.2 min (72 k-points) on 4 vCPUs (Intel Xeon), summing to 6.8 min.", "r²SCAN single point, 11 runs (spin-polarised, light settings): from 20 s (22 atoms, 64 k-points) to 1.8 min (44 atoms, 32 k-points) on 16 vCPUs, summing to 8.2 min.", "r²SCAN relaxation, 3 runs (spin-polarised): from 2.3 min (11 atoms, 540 k-points, 2 steps) to 10 min (22 atoms, 270 k-points, 4 steps) on 16 vCPUs (Intel Xeon), summing to 19 min.", "r²SCAN single point with band energies (22 atoms, 270 k-points, bands at 228 k-points, spin-polarised): 1.7 min on 16 vCPUs (AMD EPYC).", "r²SCAN single point with density of states (22 atoms, 56 k-points, 448-point k-mesh for the density of states, spin-polarised): 1.8 min on 16 vCPUs (Intel Xeon).", "r²SCAN+SOC single point with density of states (22 atoms, 56 k-points, 448-point k-mesh for the density of states): 21 min on 16 vCPUs (Intel Xeon).", "Together these used 14 vCPU-hours."]}}